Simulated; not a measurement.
{"step": "MoOCl4* → MoCl4* + O*", "face": "Mo(321)", "about": "Part of a network of reactions for the thermal atomic layer deposition of Mo on itself. The slab was cut from the crystal at rev-vdW-DF2's lattice (a = 3.149 Å), and is 8.2 Å thick, with its lowest 45% of atoms held. It has narrow (110) terraces, between close-packed steps. In rev-vdW-DF2's tests of this slab with Cl, CO and an adatom, a finer k-mesh than the energies' moved an energy of adsorption by up to 0.02 eV (0.9%), a wider cell (where the site was the same) by 0.010 eV (0.5%), and more held layers by 0.007 eV (0.4%), where the percentages are of those energies' mean size.", "method": "Plane-wave PAW DFT in our DFT code. rev-vdW-DF2 made the structures and vibrations, from starts that learned potentials proposed, and r²SCAN+rVV10, optB88-vdW and RPBE are single points on those structures. optB88-vdW is close kin to rev-vdW-DF2, so their agreement shows little, and RPBE has no dispersion, so it binds large fragments too weakly. A star marks what is adsorbed. Each fragment is alone in its cell on a clean face, where a film that grows is crowded and rough. Energies are electronic, with no zero-point energy unless they say so. The slab is Mo66, with its lowest 30 atoms held, in a cell of 1.11 nm² by 25 Å, with a dipole correction. Its k-mesh is 2×2 shifted for structures and 3×3 for energies, which are extrapolated from a Gaussian smearing of 0.2 eV. Each energy had a search for lower electronic states. rev-vdW-DF2's also tested for a magnet, and the other methods have spin only where it found one. Wavenumbers are with the slab held still, so by the reduced mass the stretch of a bond to one of its atoms is too low, by up to about half where that atom is much the lighter. Reactants and products are each at their lowest found, and apart, from runs that aren't among those timed here. For a metal complex that any cycle doses, a whole silane, H2, O2, O3 and N2O, that is only among the forms in which it lands from the gas. Free molecules and solids were relaxed in rev-vdW-DF2 too, in cells and meshes of their own, and each method has one cutoff for them and the slab. Atoms count as bonded within 1.22 times the sum of their covalent radii plus 0.1 Å, and hollows of different stacking aren't told apart.", "search": "The learned potential PET-MAD began 36 scans and 80 guesses with the bonds half made, and refined the lowest. Another learned potential climbed from 32 copies of the lowest tops. DFT tried 1 of the lowest paths, and a lower one may exist. Moves between sites and conformers are taken to be faster than the step. One calculator jumped between all these structures, which is the likely cause of any warning on its trajectory's energy.", "known_errors": ["Against 15 barriers of small molecules on Ru, Rh, Ir and NiAl, derived from measurements (three are those of functionals that match molecular beams, one of them RPBE), the mean absolute error was 0.41 eV (46% of the mean size) in rev-vdW-DF2, 0.50 (55%) in r²SCAN+rVV10, 0.35 (39%) in optB88-vdW and 0.16 (18%) in RPBE. On average rev-vdW-DF2 put the 7 from the gas 0.56 eV (77%) too low, the 5 splittings on the surface 0.29 eV (31%) too low and the 3 recombinations 0.28 eV (22%) too high. In rev-vdW-DF2, 29 differences between them of over 0.2 eV (0.87 on average) were 58% off, and 86% had the right sign. So rev-vdW-DF2 missed our pass mark (0.2 eV and 25%, with differences under 50% off and 85% right in sign). RPBE met it. Trends between faces are barely tested. No measured case had a halogen, a precursor or a large ligand, or was on Mo or a silicide.", "In all 26 whole reactions that were checked against tabulated enthalpies (of metal halides, carbonyls and RuO₄), all four methods put the way from the gaseous precursor to the film too far uphill, by a mean 1.6 to 1.9 eV a molecule (47% to 57% of the mean size). Their spread doesn't show this error, and how it's shared among the steps is unknown.", "A random 162 steps were searched again on PET-MAD alone, about three times as hard and from another seed. In rev-vdW-DF2 its top was over 0.1 eV lower (about 14% of a typical barrier) in 24, and that much higher in 11. Only 10 of the lower ones were converged saddles that lead to the products, and those were at most 0.5 eV lower.", "As a test of the program alone, VASP made r²SCAN+rVV10 single points on the same structures for 1099 steps of smaller fragments without spin. Its barriers differed from our DFT code's by a mean 0.004 eV (0.6% of their mean size), and by at most 0.03."], "outcome": "On the lowest proposed path DFT couldn't converge this step's saddle, so the barrier is only an estimate, which may be too high or too low. The top is no stationary point: DFT relaxed it with its reacting coordinates held where PET-MAD's path was highest, and with springs on any other bond within the adsorbate that was about to part. ", "reaction_energy_eV": {"rev-vdW-DF2": -0.59, "r²SCAN+rVV10": -0.71, "optB88-vdW": -0.64, "RPBE": -0.64, "range": "0.12 eV, 19% of their mean size (0.12 eV without RPBE)", "signs": "agree"}, "in_rev-vdW-DF2": {"apart": {"MoOCl4*": "Mo to 4 Mo; Cl to 2 Mo (×3); O to 3 Mo", "MoCl4*": "Mo to 4 Mo; Cl to 2 Mo (×3); Cl to 1 Mo", "O*": "O to 3 Mo"}, "at_the_top": {"bonds_to_the_slab_Å": {"Mo1–Mo(s)": [2.6, 2.72, 2.98, 3.18], "Cl2–Mo(s)": [2.46, 2.53], "Cl3–Mo(s)": [2.47, 2.61], "Cl5–Mo(s)": [2.4, 2.73], "O6–Mo(s)": [1.97, 2.11]}, "own_bonds_Å": {"Mo1–Cl2": 2.62, "Mo1–Cl3": 2.54, "Mo1–Cl4": 2.38, "Mo1–Cl5": 2.58, "Mo1–O6": 2.15}, "bader_charge_e": -2.12, "bader_charges_e": {"Mo1": 1.13, "Cl2": -0.56, "Cl3": -0.56, "Cl4": -0.53, "Cl5": -0.54, "O6": -1.06}, "work_function_eV": {"clean": 4.45, "with_it": 5.25}, "d_band_centre_of_the_bonded_atoms_when_clean_eV": -0.19, "largest_move_of_a_slab_atom_Å": 0.17, "wavenumbers_cm-1": "50 58 70 95 111 125 132 144 172 189 198 229 260 263 281 323 367 504", "structure_Å": "Mo1 0.00 0.00 1.26; Cl2 0.08 -2.49 2.08; Cl3 2.54 0.07 1.41; Cl4 0.37 0.48 3.56; Cl5 -2.40 -0.28 2.19; O6 0.12 2.09 0.81; Mo(s) 0.54 -1.10 -1.45; Mo(s) -1.46 0.76 -1.45; Mo(s) 1.46 1.32 -0.61; Mo(s) -1.46 -1.85 0.17; Mo(s) 0.56 -3.79 0.05; Mo(s) 3.54 -0.56 -0.76; Mo(s) -3.44 0.02 0.05; Mo(s) -0.50 3.30 -0.62"}}, "notes": ["Past the top further bonds part, to give MoCl* + 3 Cl* + O*, so the path doesn't end at the equation's products, and any backward rate follows only from detailed balance."], "doubts": ["Some of these results are doubtful; see the notes after them."], "notes_on_the_results": {"doubts": ["On PET-MAD the molecule broke as it landed in 50 of 64 tries, so it probably also has a faster way to split than this one."]}, "run_times": ["a search for a fragment's poses with the learned potential PET-MAD (72 atoms): 441 s on 16 vCPUs (AMD EPYC).", "a search for a step's saddles with the learned potential PET-MAD (72 atoms): 2,501 s on 16 vCPUs (AMD EPYC).", "rev-vdW-DF2 search for a saddle and its ends in our DFT code, with the learned potential PET-MAD choosing the steps, 2 runs (72 atoms): 1,548 to 6,528 s each on 16 vCPUs (AMD EPYC, Intel Xeon).", "rev-vdW-DF2 relaxation of a slab in our DFT code (66 atoms): 29 s on 16 vCPUs (AMD EPYC).", "rev-vdW-DF2 single point on a slab in our DFT code, with a search for lower electronic states, 3 runs (66 to 72 atoms): 16 to 339 s each on 16 vCPUs (AMD EPYC).", "r²SCAN+rVV10 single point on a slab in our DFT code, with a search for lower electronic states, 2 runs (66 to 72 atoms): 117 to 202 s each on 16 vCPUs (AMD EPYC).", "optB88-vdW single point on a slab in our DFT code, with a search for lower electronic states, 2 runs (66 to 72 atoms): 36 to 59 s each on 16 vCPUs (AMD EPYC).", "RPBE single point on a slab in our DFT code, with a search for lower electronic states, 2 runs (66 to 72 atoms): 34 to 46 s each on 16 vCPUs (AMD EPYC).", "searches for saddles and their ends with a learned potential, and not DFT (72 atoms): 29 s on one shared H100.", "rev-vdW-DF2 force constants of an adsorbate by finite differences in our DFT code (72 atoms): 694 s on 16 vCPUs (AMD EPYC)."]}